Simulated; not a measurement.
{"formula": "GaS", "space_group": "P6_3/mmc", "property": "band gap's change with temperature", "method": {"name": "the non-adiabatic theory of Allen, Heine and Cardona, with r²SCAN's electrons and harmonic phonons from displaced atoms in a supercell", "program": "VASP 6.6.1, with our DFT code for the Born charges, the electronic permittivity and the expansion's effect on the gap; UPET 0.3.1 for the learned potentials; phonopy 4.13.0 to test the phonons; and our own scripts for the force constants, the longest polar waves, Fröhlich's estimate and the expansion", "known_error": "In our tests on tetrahedral group IV, III–V and II–VI semiconductors, 12 slopes near 300 K were typically 12% off measurement, mostly too gentle, and 15 zero-point shifts 40% off (most against the values in Miglio et al., arXiv:2011.12765), mostly too large in size, but other crystals may err far more: in LiH the method missed nearly all of the gap's measured fall from 0 to 300 K."}, "notes": ["The thermal expansion is by the quasi-harmonic approximation to first order, in the learned potential PET-OMAD, on a structure that the potential relaxed and DFT didn't. Its strains are put on the cell that is given, and DFT gives their effect on the gap.", "That expansion may be far off, as the learned potential that gives it has no dispersion, which layers, chains and molecules need.", "The phonons were calculated in one supercell, of 72 atoms and with one wave vector for its electrons, and interpolated to a mesh of 20×20×8, with a correction for longer polar waves.", "Each shift, and each change of the cell, is from the static crystal, whose atoms are at rest. A band edge's shift is positive upward in energy. The edges' wave vectors are the ground state's, and a real or warm crystal may order its valleys otherwise. Excitons, spin–orbit coupling and the phonons' anharmonicity are left out.", "The vibrations are calculated without rVV10, in the cell that was relaxed with it.", "In our tests on layered HfS₂ and MoSe₂, the gap's fall from 0 to 300 K at a fixed lattice was a fifth and a half of the measured one (PMC9502516 and PMC8978178), and the expansion made both misses larger.", "Fröhlich's binding, αħω, is what the field of the polar phonons alone would give a carrier at its band edge, and is only for comparison. Its mass is the square of the mean of √m over directions and over the edge's bands, a polar phonon's energy from the edge.", "The remaining notes are on the crystal's structure and ground state.", "The gap in r²SCAN+rVV10 is typically 20 to 30% too narrow, by our tests."], "caution": "Some of these results are doubtful; see the notes after them.", "structure": {"cell": {"a": 3.581, "c": 15.507}, "sites": [["Ga", "4e", 0, 0, 0.1714], ["S", "4f", "1/3", "2/3", 0.1024]], "relaxed_in": "r²SCAN+rVV10", "starting_structure": "a calculated one from the Materials Project"}, "values": {"slope_at_300_K_meV_per_K": null, "zero_point_shift_meV": null, "shift_at_300_K_meV": null}, "ground_state": {"method": "r²SCAN+rVV10", "program": "our DFT code", "energy_above_hull_meV_per_atom": 0, "band_gap_eV": 1.9, "magnetic_order": "none"}, "notes_on_the_results": {"notes": ["No value is given.", "In r²SCAN a phonon branch is imaginary or nearly so between the wave vectors that were calculated.", "Either the crystal is close to a distortion or the interpolation fails, and harmonic averages can't be trusted.", "The run's numbers follow all the same, and may be far off.", "At a fixed lattice, zero-point motion moves the valence edge (at Γ) by +36 meV and the conduction edge (at L) by −70, and so the gap by −106.", "At 300 K these are +53, −150 and −203 meV.", "For comparison, the long-range field of polar phonons alone would bind a hole by 32 meV (α = 0.74, with ⟨√m⟩² = 0.84 electron masses), and an electron by 24 meV (α = 0.56, with ⟨√m⟩² = 0.55 electron masses).", "That is Fröhlich's αħω, with ε∞ = 5.9, ε₀ = 8.1 and a mean polar phonon of 44 meV.", "The phonons' mean energy is 28 meV.", "The atoms' root mean square displacements along one axis at 0 and 300 K are, in pm: S 5.1 and 10.8; Ga 4.5 and 11.0.", "The expansion changes the volume by +0.49% at 0 K and +1.24% at 300 K, by which temperature it has changed a by +0.40% and c by +0.44%.", "That would move the gap by −5 meV at 0 K and +15 meV at 300 K, with a slope of +0.053 meV/K.", "At a fixed lattice, the gap changes by −0.489 meV/K near 300 K.", "With that expansion, which is itself unsure, the gap's shifts at 0 and 300 K would be −111 and −188 meV, with a slope of −0.436 meV/K.", "None of these shifts is settled.", "Halving that mesh moves the shifts at 0 and 300 K by 9 and 2 meV, and the slope by 0.03 meV/K.", "Some phonons come out imaginary or next to zero from the interpolation, and the imaginary ones are left out.", "In VASP's runs for the vibrations, the gap between the wave vectors of the ground state's edges is 1.95 eV before any shift.", "The modes that slide and bend the layers are therefore rough, and so is the slope, which they feed."]}, "run_times": {"this_property": ["Our DFT code, r²SCAN single point (8 atoms, 128 k-points): 5 s on 4 vCPUs (Intel Xeon).", "Our DFT code, r²SCAN DFPT permittivity and Born charges with their ground state (8 atoms, 128 k-points, 128-point k-mesh for the field's response in a reduced basis): 77 s on 16 vCPUs (AMD EPYC).", "The learned potential PET-OMAD, relaxation, and quasi-harmonic phonons in supercells (8-atom unit cell): 2.0 min on 4 vCPUs (Intel Xeon).", "Our DFT code, r²SCAN+rVV10 single point, 4 runs (8 atoms, 363 k-points): 12 to 14 s each on 4 vCPUs (AMD EPYC), summing to 52 s.", "Our DFT code, r²SCAN+rVV10 single point with band energies, 4 runs (8 atoms, 98 k-points, bands at 25 k-points): 17 to 18 s each on 4 vCPUs (Intel Xeon), summing to 71 s."]}}